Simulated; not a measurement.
{"formula": "HoPO4", "space_group": "I4_1/amd", "property": "relaxed structure and ground state", "method": {"name": "PBE+D3", "program": "our DFT code", "in_general": "The crystal is relaxed with density functional theory in our DFT code, a plane-wave PAW code, using PBE+D3, with spin. That is PBE, a GGA functional, with the D3(BJ) correction for dispersion forces. DFT starts from a learned potential's guess (PET-MAD or PET-OMat) where that lies near the starting structure, and from the starting structure too where the guess goes far. A few collinear magnetic orders are tried wherever a moment survives, and the relaxation keeps the starting symmetry unless such an order lowers it. All this is at 0 K, for perfectly ordered crystals, without zero-point energy, spin–orbit coupling or a Hubbard U.", "caveats": ["Holding 4f in the core can leave false steps in formation energy against La and Lu, which keep it in the valence. We haven't measured them in PBE+D3. A frozen 4f shell overstates the lanthanides' contraction. In our r²SCAN tests against measured cells, insulators' volumes were typically 2% too large with Pr or Nd and 1 to 2% too small with Dy to Tm, against 0.5% too large with Y, La or Lu.", "Our PAW files hold the 4f electrons of Ho in the core, as those of a trivalent ion, so its 4f moments and levels are left out unless a method treats that shell by name."]}, "notes": ["Ho is calculated as trivalent, with its 4f electrons held in the core, so their moment and levels are left out. Its PAW file is pslibrary's, regenerated by Quantum ESPRESSO 7.5's atomic code with an added f projector that was set by agreement with VASP.", "Holding 4f in the core can leave false steps in formation energy against La and Lu, which keep it in the valence. We haven't measured them in PBE+D3. A frozen 4f shell overstates the lanthanides' contraction. In our r²SCAN tests against measured cells, insulators' volumes were typically 2% too large with Pr or Nd and 1 to 2% too small with Dy to Tm, against 0.5% too large with Y, La or Lu."], "structure": {"origin_choice": 2, "cell": {"a": 6.883, "c": 6.017}, "sites": [["Ho", "4a", 0, 0.75, 0.125], ["P", "4b", 0, 0.25, 0.375], ["O", "16h", 0, 0.074, 0.2138]], "relaxed_in": "PBE+D3", "starting_structure": "a measured one from the Crystallography Open Database", "before_relaxation": {"space_group": "I4_1/amd", "origin_choice": 2, "cell": {"a": 6.877, "c": 6.018}, "sites": [["Ho", "4a", 0, 0.75, 0.125], ["P", "4b", 0, 0.25, 0.375], ["O", "16h", 0, 0.0757, 0.2165]]}}, "values": {"volume_Å3_per_atom": 11.88, "density_g_per_cm3": 6.05, "formation_energy_eV_per_atom": -3.102, "band_gap_eV": 6.06, "least_direct_gap_eV": 6.06, "magnetic_order_without_4f_moments": "none"}, "measured": ["Measured at an unlisted temperature: a = 6.877 Å and c = 6.018 Å (Ni et al., American Mineralogist 80, 21, 1995; COD 9001657). The relaxed volume is 0.2% larger. In the measured cell, the relaxed fractional coordinates put every atom within 0.02 Å of its measured place."], "notes_on_the_results": {"notes": ["Relaxed HoPO₄: space group I4_1/amd, 12 atoms in the primitive cell, 11.88 Å³ per atom, 6.05 g/cm³", "Neighbours: Ho has 8 O (4 at 2.29 and 4 at 2.37 Å) [distorted HoO₈ triangular dodecahedron]. P has 4 O at 1.55 Å. O has 1 P at 1.55 Å and 2 Ho at 2.29 and 2.37 Å. The shortest Ho–Ho distance is 3.76 Å.", "Formation energy: −3.102 eV per atom, from hcp Ho (space group P6_3/mmc), black P (space group Cmce; measured enthalpies start from red P or else from white P, which lies higher) and O₂ molecules.", "Magnetism: no moments survive from a start with parallel spins. Ho's 4f moment is left out, since its 4f electrons are held in the core.", "Band gap (PBE+D3): 6.06 eV, direct, at Γ."]}, "run_times": {"this_calculation": ["Our DFT code, PBE+D3 single point, 2 runs (12 atoms): 9 s (256 k-points) and 10 s (4×4×4 k-mesh, spin-polarised) on 4 vCPUs (Intel Xeon).", "Our DFT code, PBE+D3 relaxation (12 atoms, 4×4×4 k-mesh, 6 steps): 21 s on 4 vCPUs (Intel Xeon).", "Our DFT code, PBE+D3 single point with band energies, 3 runs (12 atoms, 4×4×4 k-mesh): from 4 s (bands at 17 k-points) to 8 s (bands at 10 k-points) on 4 vCPUs (Intel Xeon), summing to 19 s.", "s-dftd3, D3 dispersion energies at several volumes (12 atoms): 1 s on 4 vCPUs (Intel Xeon).", "Together these used 4.0 vCPU-minutes."]}}